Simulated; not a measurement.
{"reaction": "ZnCl2 + H2O → ZnCl(OH) + HCl", "what": "Exchange of Cl in zinc dichloride with H2O, in the gas", "ligands": {"OH": "hydroxo"}, "about": "Each species is calculated as one uncharged molecule in vacuum, in its lowest form found, whatever its form in a real solid, liquid or vapour. Molecules are chosen to fill series, and some have never been made.", "series": ["Exchange of Cl in MCl2 with H2O, in the gas", "Exchange of X in ZnX2 with H2O, in the gas", "Exchange of Cl in ZnCl2 with a co-reactant, in the gas"], "method": {"program": "The DFT code, in Gaussian basis sets, with all electrons and scalar relativity (X2C).", "structures": "Shapes, conformers and spins were searched with the learned potential OrbMol-v2. The lowest few of each spin were then relaxed in PBE0-D3(BJ), which also gave the harmonic vibrations. That used x2c-TZVPPall on C and H, and the energies' basis on other atoms.", "energies": "Single points on those structures, each with a search for lower electronic states, in x2c-TZVPPall (quadruple zeta from K on) with added diffuse functions, and with no counterpoise correction. Open shells are unrestricted, and so is a singlet where that lowers it. Each species has the spin that is lowest in ωB97M-V, which is the main method. ωB97M(2) is a double hybrid.", "CCSD(T)": "On restricted Hartree–Fock orbitals, in x2c-TZVPPall, plus MP2's change on going to x2c-QZVPPall with added diffuse functions. Hf to Hg instead have cc-pwCVTZ-PP and cc-pwCVQZ-PP, with core potentials. The valence is correlated, with any shells just under it, and the rest is frozen. It isn't extrapolated to a complete basis.", "thermal_terms": "An ideal gas at 1 bar, of rigid rotors with PBE0-D3(BJ)'s unscaled harmonic vibrations. The entropy of modes under about 100 cm⁻¹ is damped by Grimme's formula. Only one conformer counts, so entropies and free energies of floppy molecules are rough. All the methods share these terms, and the spin–orbit shift.", "charges_and_bond_orders": "Intrinsic charges and spin populations come from the DFT code's own form of intrinsic atomic orbitals, and bond orders are Wiberg–Mayer indices in similar orbitals.", "spin_orbit_coupling": "Only degenerate radicals' first-order lowering is counted, from their PBE0 orbitals, or for a free atom from the DFT code's built-in PBE atom."}, "check_against_measurements": "This reaction counts as unchecked, as the check had too few cases like it. On 30 measured exchange enthalpies (nearly all the mean, per ligand, of replacing all of a centre's halides, methyls or hydrides with HF or water), ωB97M-V is off by a mean of 5 kJ/mol (11%), and passes the marks that were set beforehand.", "check_of_the_search": "Of 139 random reactions that were searched again, with 2.5 times the effort and other random starts, 0 of 263 species and 2 of 32 saddles came out over 4 kJ/mol lower. The largest fall in a barrier was 41 kJ/mol (13%). The reaction enthalpies moved by a mean of 0.1 kJ/mol (0.04%). That leaves out 1 whose repeat hadn't ended.", "products_less_reactants": {"enthalpy_at_298_K_kJ_per_mol": {"ωB97M-V": 86.6, "PBE0-D3(BJ)": 89.6, "r²SCAN-D4": 83.6, "ωB97M(2)": 82.6, "CCSD(T)": 82.2}, "agreement": "The 5 values agree on its sign. They span 7 kJ/mol, or 8% of ωB97M-V's.", "its_parts_kJ_per_mol": {"ωB97M-V electronic energy": 95.8, "spin–orbit shift": 0.0, "PBE0-D3(BJ) zero-point energy": -8.6, "heating to 298 K": -0.5}, "PBE0-D3(BJ)_entropy_at_298_K_J_per_mol_K": 12, "ωB97M-V_Gibbs_energy_at_1_bar_kJ_per_mol": {"298 K": 83, "500 K": 80, "700 K": 77}, "D3(BJ)_dispersion's_part_of_PBE0's_value_kJ_per_mol": 0.9}, "barrier": {"path": "One step, in the reactant's spin, in which one molecule of the co-reactant binds to the centre, and passes a hydrogen to the leaving ligand's donor atom. No other mechanism was searched, and one may be faster. Any complex of the two reactants isn't calculated here. Where a Lewis acid meets a base such as NH3 or H2O, the barrier from their complex can be higher by 100 kJ/mol or more.", "search": "It's the lowest found in 16 tries with the learned potential OrbMol-v2, refined in ωB97M-V. It was followed downhill to both sides in ωB97M-V too.", "check_against_measurements": "This kind of step is unchecked, as the check had no such case. A check on 9 measured activation energies (of β-hydride elimination from alkyls of B, Al and Ga, and of the decay of SiH4, Si2H6 and GeH4) missed its marks, as only 5 gave a saddle in PBE0. With ωB97M-V added for such saddles, 9 of the same cases give one, and ωB97M-V is off by a mean of 10 kJ/mol (6.3%), and most on Si2H6, whose saddle lies under its products. Its changes between like molecules are 83% off, and too few are clear for a verdict.", "notes": ["PBE0-D3(BJ) gave no saddle here that could be followed down to both sides, so for this barrier the structures and vibrations of the saddle and the reactants are ωB97M-V's.", "In enthalpy the saddle lies below the separate products, so parting those takes more than this barrier."], "from_the_separate_reactants_to_the_saddle_without_tunnelling": {"enthalpy_at_298_K_kJ_per_mol": {"ωB97M-V": 56.0, "PBE0-D3(BJ)": 51.8, "r²SCAN-D4": 42.4, "ωB97M(2)": 54.8, "CCSD(T)": 50.5}, "agreement": "The 5 values agree on its sign. They span 14 kJ/mol, or 24% of ωB97M-V's.", "its_parts_kJ_per_mol": {"ωB97M-V electronic energy": 66.4, "spin–orbit shift": 0.0, "ωB97M-V zero-point energy": -5.2, "heating to 298 K": -5.3}, "ωB97M-V_entropy_at_298_K_J_per_mol_K": -115, "ωB97M-V_Gibbs_energy_at_1_bar_kJ_per_mol": {"298 K": 90, "500 K": 114, "700 K": 138}, "D3(BJ)_dispersion's_part_of_PBE0's_value_kJ_per_mol": -5.1}, "saddle_in_ωB97M-V_with_PBE0's_charges_and_orders": {"imaginary_wavenumber_cm⁻¹": 297, "breaking": [{"bond": "O–H", "length_Å": 1.51, "order": 0.22}, {"bond": "Zn–Cl", "length_Å": 2.613, "order": 0.12}], "forming": [{"bond": "Cl–H", "length_Å": 1.381, "order": 0.69}, {"bond": "Zn–O", "length_Å": 1.829, "order": 0.37}], "moving_hydrogen's_intrinsic_charge_e": 0.27, "centre's_intrinsic_charge_e": 1.4, "atoms_Å": "Zn 0.000 0.000 0.000; Cl 2.248 0.795 1.070; Cl -1.576 1.312 -0.341; O 1.085 -1.471 0.081; H 2.050 -0.539 0.775; H 0.750 -2.332 0.334"}}, "rates": {"method": "Transition-state theory for this one path, with no tunnelling or recrossing, for a free precursor molecule in 100 Pa of the co-reactant. It's capped where the step or its reverse would outrun the collisions of hard spheres 5 Å across. Where the two bind by over about 90 kJ/mol, most of the precursor can be held as their complex, and reacts more slowly than this. It's the forward rate alone, in the high-pressure limit, so a small molecule at a reactor's pressure can be far slower, and a surface far faster. The rates aren't checked against measurements, and an error of 10 kJ/mol changes one 8-fold at 300 °C. The methods share their entropies, whose error can be tenfold too, and isn't in the spread.", "200 °C": {"log10_of_the_rate_per_s": {"ωB97M-V": -2.3, "PBE0-D3(BJ)": -2.4, "r²SCAN-D4": -1.7, "ωB97M(2)": -2.1, "CCSD(T)": -1.7}, "spread_across_methods_in_powers_of_ten": 0.7, "in_ωB97M-V": {"set_by": "the saddle", "ΔH_kJ_per_mol": 56, "log10_of_the_prefactor_of_exp(−ΔH/RT)_per_s": 3.9}}, "300 °C": {"log10_of_the_rate_per_s": {"ωB97M-V": -1.1, "PBE0-D3(BJ)": -0.7, "r²SCAN-D4": -0.1, "ωB97M(2)": -1.0, "CCSD(T)": -0.6}, "spread_across_methods_in_powers_of_ten": 1.0, "in_ωB97M-V": {"set_by": "the saddle", "ΔH_kJ_per_mol": 56, "log10_of_the_prefactor_of_exp(−ΔH/RT)_per_s": 4.0}}, "400 °C": {"log10_of_the_rate_per_s": {"ωB97M-V": -0.3, "PBE0-D3(BJ)": 0.0, "r²SCAN-D4": 0.8, "ωB97M(2)": -0.2, "CCSD(T)": 0.1}, "spread_across_methods_in_powers_of_ten": 1.1, "in_ωB97M-V": {"set_by": "the saddle", "ΔH_kJ_per_mol": 57, "log10_of_the_prefactor_of_exp(−ΔH/RT)_per_s": 4.1}}}, "species": [{"species": "ZnCl2", "name": "zinc dichloride", "formula": "Cl2Zn", "spin": "singlet", "starts_relaxed": {"by the learned potential": 8, "by DFT, until clearly higher": 3}, "in_PBE0-D3(BJ)": {"bonds_to_the_centre": [{"ligand": "Cl", "count": 2, "distances_Å": {"Zn–Cl": 2.066}, "bond_order": 0.51, "relaxed_force_constant_N_per_m": 273, "ligand's_intrinsic_charge_e": -0.67}], "angles_degrees": {"Cl–Zn–Cl": [180]}, "centre's_charge_e": {"intrinsic": 1.34, "Bader": 1.11}, "dipole_moment_D": 0.0, "highest_filled_level_eV": -9.17, "orbital_gap_eV": 7.49, "zero_point_energy_kJ_per_mol": 6.6, "entropy_at_298_K_J_per_mol_K": 274, "strongest_harmonic_infrared_bands_[cm⁻¹,km/mol]": [[109, 24], [519, 76]], "atoms_Å": "Zn 0.000 0.000 0.000; Cl 1.932 -0.176 0.710; Cl -1.933 0.175 -0.709"}}, {"species": "H2O", "name": "water", "formula": "H2O", "smiles": "O", "spin": "singlet"}, {"species": "ZnCl(OH)", "name": "chloro(hydroxo)zinc", "formula": "HClOZn", "spin": "singlet", "starts_relaxed": {"by the learned potential": 24, "by DFT, until clearly higher": 3}, "in_PBE0-D3(BJ)": {"bonds_to_the_centre": [{"ligand": "Cl", "count": 1, "distances_Å": {"Zn–Cl": 2.065}, "bond_order": 0.52, "relaxed_force_constant_N_per_m": 271, "ligand's_intrinsic_charge_e": -0.67}, {"ligand": "OH", "count": 1, "distances_Å": {"Zn–O": 1.756}, "bond_order": 0.5, "relaxed_force_constant_N_per_m": 376, "ligand's_intrinsic_charge_e": -0.71}], "angles_degrees": {"Cl–Zn–O": [176]}, "centre's_charge_e": {"intrinsic": 1.38, "Bader": 1.17}, "dipole_moment_D": 1.59, "highest_filled_level_eV": -8.69, "orbital_gap_eV": 7.23, "zero_point_energy_kJ_per_mol": 36.7, "entropy_at_298_K_J_per_mol_K": 288, "strongest_harmonic_infrared_bands_[cm⁻¹,km/mol]": [[140, 20], [422, 12], [717, 112], [800, 46], [3920, 71]], "atoms_Å": "Zn 0.000 0.000 0.000; Cl -0.790 -0.528 -1.833; O 0.763 0.377 1.536; H 0.289 1.005 2.080"}}, {"species": "HCl", "name": "hydrogen chloride", "formula": "HCl", "smiles": "Cl", "spin": "singlet"}], "run_times": ["search over shapes, conformers and spins, with the learned potential OrbMol-v2, 4 runs (2 to 4 atoms): 9 to 13 s each on 4 vCPUs (AMD EPYC, Intel Xeon).", "PBE0-D3(BJ) relaxations and vibrations, in the DFT code, 4 runs (2 to 4 atoms): 4 to 54 s each on 4 vCPUs (AMD EPYC).", "single points in four functionals, with PBE0's charges and bond orders, in the DFT code, 7 runs (2 to 6 atoms): 8 to 31 s each on 4 vCPUs (AMD EPYC).", "CCSD(T) in a triple-zeta basis, and MP2 in a quadruple-zeta one, in the DFT code, 5 runs (2 to 3 atoms): 3 to 9 s each on 4 vCPUs (AMD EPYC).", "CCSD(T) in a triple-zeta basis, and MP2 in a quadruple-zeta one, in the DFT code, 2 runs (4 to 6 atoms): 8 to 27 s each on 8 vCPUs (AMD EPYC).", "search for the saddle point, with the learned potential OrbMol-v2 (6 atoms): 49 s on 4 vCPUs (Intel Xeon).", "PBE0-D3(BJ) saddle search and vibrations, in the DFT code (6 atoms): 110 s on 4 vCPUs (AMD EPYC).", "ωB97M-V saddle search, relaxations and vibrations, in the DFT code (6 atoms): 350 s on 4 vCPUs (AMD EPYC)."]}